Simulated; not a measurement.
{"formula": "B3AsO6", "space_group": "C2", "property": "lattice thermal conductivity", "of": {"temperature_K": 300}, "method": {"name": "the phonons' Boltzmann equation with three-phonon, four-phonon and isotope scattering, and wave-like tunnelling between branches, on forces from r²SCAN", "program": "The DFT code, phono3py 4.13 and FourPhonon 1.3, with our own scripts for the force constants", "known_error": "In our test of r²SCAN near 300 K on 7 crystals with such strongly damped phonons, it was typically a factor of 1.4 from the measured value, and mostly too low."}, "notes": ["The crystal is taken as perfectly ordered, and any mixing of its elements on one kind of site, as in a solid solution, would usually lower the conductivity, and greatly if their masses differ widely.", "The conductivity is a mean over directions, for the perfect lattice as it is at 0 K, whether or not that survives to this temperature.", "The force constants were fitted to the forces in 142 randomly displaced supercells, with Born charges found by perturbation theory with r²SCAN.", "The strongest bonds set the cubic forces' share, which says little of a loosely held atom.", "The carriers' medians are weighted by the heat that each mode carries, and that of the free path needn't be the product of the other two. These medians follow whichever modes still carry the heat, so more scattering can raise them.", "The carriers' speed along a direction is only its part that way, and the figures that name no direction are of the mean.", "Branches are counted from the lowest at each wavevector.", "The phonons' mesh has 882 wavevectors, and a listed mode's share of the heat is that of all its equivalent wavevectors together. The modes nearest Γ also stand for the longer waves that the mesh misses, so their shares, and those of the lowest frequencies, depend on the mesh. The four-phonon rates are sampled at random, so the lifetime and share of a mode that is scattered mostly that way can be far off.", "Tunnelling between branches is in the conductivity, and is left out of the shares of the heat and of the medians.", "An element's sites are numbered in the order in which the structure lists them.", "Wavevectors q are in the reciprocal axes of the conventional cell.", "The remaining notes are on the crystal's structure and ground state.", "The gap in r²SCAN is typically 20 to 30% too narrow, by our tests."], "caution": "Some of these results are doubtful; see the notes after them.", "values": {"conductivity_W_per_m_K": 3.6, "conductivity_by_axis_W_per_m_K": {"a": 5.6, "b": 2.7, "c": 3.2}, "principal_conductivities_W_per_m_K": [2.4, 2.7, 5.7], "isotopically_pure_conductivity_W_per_m_K": 3.7, "conductivity_in_100_nm_grains_W_per_m_K": 3.0, "conductivity_by_axis_within_one_100_nm_grain_W_per_m_K": {"a": 4.6, "b": 2.2, "c": 2.6}, "frequency_below_which_heat_is_carried_in_100_nm_grains_cm-1": {"50%": 125, "90%": 545}, "percent_of_heat_by_the_lowest_three_branches_in_100_nm_grains": 50, "lattice_thermal_diffusivity_mm2_per_s": 1.7, "isochoric_heat_capacity_MJ_per_m3_K": 2.13, "heat_carriers": {"median_free_path_nm": 8.1, "median_speed_km_per_s": 4.1, "median_lifetime_ps": 2.3, "percent_of_heat_capacity_that_carries_half_the_heat": 1.6}, "heat_carriers_along_the_best_direction": {"median_speed_km_per_s": 3.8, "median_lifetime_ps": 2.2, "percent_of_heat_capacity_that_carries_half_the_heat": 1.0}, "heat_carriers_along_the_worst_direction": {"median_speed_km_per_s": 2.2, "median_lifetime_ps": 2.6, "percent_of_heat_capacity_that_carries_half_the_heat": 0.75}, "frequency_below_which_heat_is_carried_cm-1": {"50%": 79, "90%": 516}, "percent_of_heat_by_frequency_cm-1": {"0 to 100": 57, "100 to 200": 7, "200 to 300": 5, "300 to 400": 5, "400 to 500": 14, "500 to 600": 7, "600 to 700": 3, "over 700": 2}, "percent_of_heat_by_branch": {"1": 23, "2": 24, "3": 12, "4": 2, "5": 2, "6": 1, "7 to 30": 36}, "modes_that_carry_the_most_heat": [{"branch": 2, "at": "q = (0, 1/9, 0)", "equivalent_wavevectors": 2, "frequency_cm-1": 33, "speed_km_per_s": 4.5, "lifetime_ps": 35, "percent_of_heat": 3.5}, {"branch": 2, "at": "q = (1/7, 0, −1/7)", "equivalent_wavevectors": 2, "frequency_cm-1": 43, "speed_km_per_s": 4.5, "lifetime_ps": 29, "percent_of_heat": 3.0}, {"branch": 2, "at": "q = (1/7, 0, 0)", "equivalent_wavevectors": 2, "frequency_cm-1": 38, "speed_km_per_s": 5.0, "lifetime_ps": 26, "percent_of_heat": 3.0}, {"branch": 3, "at": "q = (1/7, 0, 0)", "equivalent_wavevectors": 2, "frequency_cm-1": 49, "speed_km_per_s": 7.2, "lifetime_ps": 9.7, "percent_of_heat": 2.4}, {"branch": 2, "at": "q = (0, 1/9, 1/7)", "equivalent_wavevectors": 4, "frequency_cm-1": 46, "speed_km_per_s": 4.4, "lifetime_ps": 12, "percent_of_heat": 2.0}, {"branch": 1, "at": "q = (1/7, 1/9, 0)", "equivalent_wavevectors": 4, "frequency_cm-1": 20, "speed_km_per_s": 3.4, "lifetime_ps": 20, "percent_of_heat": 1.9}, {"branch": 1, "at": "q = (0, 1/9, 1/7)", "equivalent_wavevectors": 4, "frequency_cm-1": 35, "speed_km_per_s": 3.7, "lifetime_ps": 16, "percent_of_heat": 1.9}, {"branch": 2, "at": "q = (1/7, 1/9, 0)", "equivalent_wavevectors": 4, "frequency_cm-1": 38, "speed_km_per_s": 4.1, "lifetime_ps": 12, "percent_of_heat": 1.6}], "heat_capacity_weighted_anharmonic_linewidth_percent_of_frequency": 6.7, "that_linewidth_without_four_phonon_scattering_percent": 2.6, "cubic_forces_at_classical_thermal_displacements_percent_of_harmonic": 12, "four_phonon_percent_of_heat_carrying_phonons_scattering": 27, "tunnelling_percent_of_conductivity": 12}, "structure": {"cell": {"a": 6.969, "b": 5.096, "c": 6.286, "beta": 105.82}, "sites": [["B", "2a", 0, 0, 0], ["B", "4c", 0.2457, 0.8395, 0.797], ["As", "2b", 0, 0.2132, 0.5], ["O", "4c", 0.0913, 0.1767, 0.1933], ["O", "4c", 0.1522, 0.8361, 0.9561], ["O", "4c", 0.1929, 0.9848, 0.6058]], "relaxed_in": "r²SCAN", "starting_structure": "a calculated one from the Alexandria database"}, "ground_state": {"method": "r²SCAN", "program": "dft", "energy_above_hull_meV_per_atom": 8, "magnetic_order": "none"}, "notes_on_the_results": {"notes": ["The direction of the lowest principal value lies 13° from the normal to a and b.", "The conductivity would be 59% higher without four-phonon scattering, and unchanged in the relaxation-time approximation. The rise without four-phonon scattering is more than those collisions' share suggests, partly since it rests on modes with little other scattering, which are sampled coarsely.", "Our own correction for the longest sound waves, which phono3py's mesh samples poorly, gives 12% of the conductivity.", "The grains' walls are taken to scatter every phonon. The conductivity in grains includes 0.44 W/(m K) of tunnelling, which was calculated again with the walls' scattering added to the modes' widths. The values by axis within one grain include tunnelling.", "Tunnelling isn't calculated again for the mean values without four-phonon scattering and with one isotope of each element, but is held at 0.44 W/(m K).", "By the fitted force constants, the lowest optical mode at Γ is 103 cm⁻¹, with 55% of its kinetic energy on As and 36% on O (22% on O1 and 12% on O2); and the lowest mode of the waves that double the cell, at the zone-boundary point q = (1, 0, 0), is 29 cm⁻¹, with 94% of its kinetic energy on O (92% on O3). Under 40 cm⁻¹ the fit can be off by tens of cm⁻¹, and can hide a weak instability. A mode can be low because its atoms are heavy, so these shares needn't show which atom is held most loosely.", "At 300 K its phonons are strongly damped. Heat then also shifts their frequencies, which is left out, and can change the value by a third or more.", "The widths and the four-phonon share may be too high, and the conductivity too low, since the crystal has stiff bonds, with phonons up to 1537 cm⁻¹, and where such bonds swing, as in a molecular ion, this method can overstate four-phonon scattering.", "A separate calculation of its harmonic spectrum, by frozen waves, found no imaginary mode at its own wavevectors."]}, "run_times": {"this_property": ["Drawing of randomly displaced supercells: 2 s on 4 vCPUs (AMD EPYC).", "r²SCAN single point, 144 runs: from 7 s (30 atoms, 2×2×2 k-mesh) to 19 s (50 atoms, 2×2×2 k-mesh) on 4 vCPUs (AMD EPYC), summing to 30 min.", "r²SCAN single point, 2 runs (50 atoms, 12 k-points): 7 to 9 s each on 16 vCPUs (AMD EPYC).", "r²SCAN DFPT permittivity and Born charges with their ground state (10 atoms, 96 k-points, further k-points of its own for the field's response): 8 s on 16 vCPUs (AMD EPYC).", "phono3py and FourPhonon, phonon Boltzmann transport with three-phonon scattering and randomly sampled four-phonon processes, after a fit of force constants to given forces (10 atoms, 882 three-phonon q-points): 8.3 min on 16 vCPUs (AMD EPYC).", "Together these used 4.3 vCPU-hours."]}}